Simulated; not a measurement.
{"formula": "SnGeSe4", "space_group": "P-42c", "property": "large polarons", "method": {"name": "r²SCAN+rVV10, by Fröhlich's model and Feynman's solution of it, from the band masses, the Born charges and the vibrations at Γ, with the response to a field in r²SCAN", "program": "dft", "known_error": "In our tests on six simple semiconductors and halides, the electrons' coupling lay within 20% of the value that follows from measurements in five (listed by Devreese, arXiv:cond-mat/0004497) and was half of it in CuCl (whose measured phonon we took from memory), and holes, edges of d or f bands and compounds of Pb, Bi or Po weren't tested."}, "notes": ["Spin–orbit coupling is left out. Where an edge is made of the levels of Sn or Se, other than s levels, it can change that carrier's mass severalfold, and the other values change with the mass.", "Masses are in electron masses, at the polar phonons' energy from each band edge, and α is the Fröhlich coupling. The model leaves out short-range forces, which can trap a carrier whatever its α.", "Here k is in the reciprocal vectors of the cell that is given."], "caution": "Some of these results are doubtful; see the notes after them.", "values": {"electron_frohlich_coupling": 0.519, "electron_polaron_binding_meV": 10, "electron_polaron_mass_m_e": 0.19, "hole_frohlich_coupling": 0.84, "hole_polaron_binding_meV": 16, "hole_polaron_mass_m_e": 0.48, "mean_longitudinal_polar_phonon_meV": 19}, "structure": {"cell": {"a": 5.866, "c": 9.937}, "sites": [["Sn", "2e", 0, 0, 0], ["Ge", "2b", 0.5, 0, 0.25], ["Se", "8n", 0.2611, 0.2757, 0.6258]], "relaxed_in": "r²SCAN+rVV10", "starting_structure": "a calculated one from the Alexandria database"}, "ground_state": {"method": "r²SCAN+rVV10", "program": "dft", "energy_above_hull_meV_per_atom": 39, "magnetic_order": "none"}, "notes_on_the_results": {"notes": ["ε∞ is 7.21 and ε₀ is 10.6, and 1/ε∞ − 1/ε₀, as a mean over directions, is 0.0439. The longitudinal polar modes that screen most lie between 8 and 34 meV. One mean stands for them only roughly.", "Electrons, at Γ: the conductivity mass is 0.18, and α uses ⟨√m⟩² = 0.18. Summed over the polar modes, α is 0.52, and with a mean phonon of 19 meV the length √(ħ/2mω) is 33.4 Å. The polaron is bound by 10.0 meV, and its mass is 0.19.", "Holes, at Γ: the conductivity mass is 0.40, and α uses ⟨√m⟩² = 0.47. Summed over the polar modes, α is 0.84, and with a mean phonon of 19 meV the length √(ħ/2mω) is 20.5 Å. The polaron is bound by 16.3 meV, and its mass is 0.48. With the band's anisotropy, the coupling is taken to add to the polaron's mass as α = 1.06 would in a round band. By direction and band, the masses run from about 0.18 to 0.94 or more, so one mass stands for them only roughly. Another valley at a point near k = (0.5, 0.37, 0), 0.08 eV further from the gap, is left out.", "With so narrow a calculated gap, ε∞ and a light band's mass can be far off, and the polarons' values with them.", "The remaining notes are on the crystal's structure and ground state.", "At its size, the gap in r²SCAN+rVV10 is typically 20 to 40% too narrow, by our tests, and can be under half the real one."]}, "run_times": {"this_property": ["r²SCAN+rVV10 finite-difference Γ-point phonons with their ground state (12 atoms, 64 k-points): 1.8 min on 16 vCPUs (Intel Xeon).", "r²SCAN DFPT permittivity and Born charges with their ground state (12 atoms, 64 k-points, 512-point k-mesh for the density and further k-points of its own for the field's response): 2.2 min on 16 vCPUs (AMD EPYC).", "r²SCAN+rVV10 single point with band energies (12 atoms, 64 k-points, bands at 49 k-points): 15 s on 16 vCPUs (Intel Xeon).", "r²SCAN+rVV10 single point with band energies, 4 runs (12 atoms, 64 k-points): from 27 s (bands at 3 k-points) to 32 s (bands at 12 k-points) on 4 vCPUs (Intel Xeon), summing to 2.0 min.", "Together these used 77 vCPU-minutes."]}}